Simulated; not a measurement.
{"formula": "Pd7Ag3", "space_group": "C2/m", "property": "Bader charges", "method": {"name": "r²SCAN, with Bader's analysis of the density", "program": "our DFT code", "known_error": "In our tests on over 100 crystals, our DFT code's and VASP's mean charges of an element differed by 0.01 e in the median, and by about 0.3 e at most, in perchlorates, where our DFT code's match a calculation with all the electrons."}, "notes": ["A Bader charge is not an oxidation state: in a salt it's usually smaller, and in an alloy it also counts how the atoms share the space.", "Our own script averages the atoms' charges, and gives any maximum of the density on a bond between two like atoms of a non-metal or metalloid to those atoms.", "Electrons between the atoms, as in an electride, count as an atom's unless the density has a maximum there."], "caution": "The crystal's structure or ground state is in some doubt; see the notes after the results.", "values": {"mean_charges_e": {"Pd": -0.06, "Ag": 0.15}, "mean_basin_volumes_Å3": {"Pd": 15.8, "Ag": 15.0}}, "structure": {"cell": {"a": 14.369, "b": 3.917, "c": 5.623, "beta": 100.52}, "sites": [["Pd", "2a", 0, 0, 0], ["Pd", "4i", 0.1994, 0, 0.5952], ["Pd", "4i", 0.4002, 0, 0.703], ["Pd", "4i", 0.4008, 0, 0.204], ["Ag", "2c", 0, 0, 0.5], ["Ag", "4i", 0.1994, 0, 0.0988]], "relaxed_in": "r²SCAN", "starting_structure": "a calculated one from the Alexandria database"}, "ground_state": {"method": "r²SCAN", "program": "our DFT code", "energy_above_hull_meV_per_atom": 13, "magnetic_order": "ferromagnetic", "kind_of_order_is_decided_in_this_method": false}, "notes_on_the_results": {"notes": ["The remaining notes are on the crystal's structure and ground state.", "The magnetic order is undecided, since the lowest states are too close to rank with confidence. DFT often gives a metal weak moments that the real one lacks, so this one's may not be real."]}, "run_times": {"this_property": ["Our DFT code, r²SCAN single point with Bader charges (10 atoms, 648 k-points, spin-polarised): 75 s on 16 vCPUs (AMD EPYC)."]}}